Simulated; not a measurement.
{"formula": "Ra2ScNbO6", "space_group": "Fm-3m", "property": "relaxed structure and formation energy", "method": {"name": "r²SCAN", "program": "dft", "known_error": "On oxides and halides in our tests, it missed measured formation enthalpies by 0.07 eV per atom and volumes by 1% on average."}, "notes": ["A learned potential took the relaxation's first steps, and DFT finished it. No distortion of lower symmetry was looked for, except any that an order of spins or orbitals brings, so the crystal may be unstable against one.", "The values with spin–orbit coupling rest on a further run, with no atom moved. All the others leave it out.", "The hull is built from a list of measured and predicted phases of these elements, in the same method. Most of those were relaxed by a learned potential and then loosely by DFT, which in a few left the potential's cell as it was.", "In our tests the cohesive energies of 22 transition metals missed by 0.4 eV per atom on average, and a compound carries its elements' errors in proportion.", "The formation energy is relative to bcc Ra, hcp Sc (ferromagnetic in r²SCAN, unlike the real metal; the moments lower that metal by about 40 meV per Sc atom), bcc Nb and O₂ molecules.", "Our list of phases has no other structure of this formula, so none was compared.", "Nearly all the compounds of Ra from which the hull is built are copies of like elements' compounds, so a missing competing phase is likelier than usual.", "Radium has no stable isotope, so this crystal is radioactive.", "In a wide-gap oxide of Ti, V, Nb, Ta, Mo or W, the gap in r²SCAN is typically 0 to 15% below the measured edge of absorption, by our tests."], "values": {"formation_energy_eV_per_atom": -3.329, "energy_above_hull_meV_per_atom": 0, "cohesive_energy_eV_per_atom": 6.37, "band_gap_eV": 3.22, "gap_is_direct": true, "least_direct_gap_eV": 3.22, "density_g_per_cm3": 7.87, "volume_Å3_per_atom": 14.48, "magnetic_order": "none", "formation_energy_with_spin_orbit_eV_per_atom": -3.327, "band_gap_with_spin_orbit_eV": 3.2, "least_direct_gap_with_spin_orbit_eV": 3.2, "dimensions_of_bonding": 3, "is_polar": false, "nearest_neighbours_Å": {"Nb–O": 2.02, "Sc–O": 2.15, "Ra–O": 2.95}, "neighbours": {"Ra": "12 O at 2.95 Å [RaO₁₂ cuboctahedron]", "Sc": "6 O at 2.15 Å [ScO₆ octahedron]", "Nb": "6 O at 2.02 Å [NbO₆ octahedron]", "O": "1 Nb at 2.02 Å, 1 Sc at 2.15 Å (Nb–O–Sc 180°) and 4 Ra at 2.95 Å"}, "shortest_distances_of_other_pairs_Å": {"Ra–Sc": 3.61, "Ra–Nb": 3.61}, "lowest_mixture_of_other_formulas": [{"formula": "Ra3Nb2O8", "space_group": "R-3m", "share_of_atoms": 0.65, "formation_energy_eV_per_atom": -3.097, "structure_is_by_analogy": true}, {"formula": "Ra3Sc4O9", "space_group": "R-3m", "share_of_atoms": 0.267, "formation_energy_eV_per_atom": -3.443, "structure_is_by_analogy": true}, {"formula": "Sc2O3", "space_group": "Ia-3", "share_of_atoms": 0.083, "formation_energy_eV_per_atom": -3.857, "structure_is_from": "the Materials Project"}], "energy_above_that_mixture_meV_per_atom": -76}, "structure": {"cell": {"a": 8.335}, "sites": [["Ra", "8c", 0.25, 0.25, 0.25], ["Sc", "4a", 0, 0, 0], ["Nb", "4b", 0.5, 0.5, 0.5], ["O", "24e", 0.2582, 0, 0]], "relaxed_in": "r²SCAN", "before_relaxation": {"source": "a guess, made by putting other elements into another crystal's structure, with its cell estimated from like compounds, by learned potentials and a fit to DFT's volumes", "space_group": "Fm-3m", "cell": {"a": 8.334}, "sites": [["Ra", "8c", 0.25, 0.25, 0.25], ["Sc", "4a", 0, 0, 0], ["Nb", "4b", 0.5, 0.5, 0.5], ["O", "24e", 0.2576, 0, 0]]}}, "notes_on_the_results": {"notes": ["Through its 12 O, Ra shares faces with 6 Ra, 4 Sc and 4 Nb, and corners with 12 Ra. Through its 6 O, Sc shares faces with 8 Ra, and corners with 6 Nb. Through its 6 O, Nb shares faces with 8 Ra, and corners with 6 Sc.", "The relaxed crystal is itself among the listed phases, one built by analogy with a form of Ba₂ScNbO₆.", "No moments survive from a start with parallel spins.", "The band gap is direct, at a point near k = (0.38, 0, 0). The valence bands are as high at Γ, to within 0.01 eV. The conduction bands are as low at a point near k = (0.58, 0, 0), to within 0.01 eV. Here k is in the reciprocal axes of the conventional cell."]}, "run_times": {"relaxation_and_ground_state": ["The learned potential PET-MAD, first guess at the structure, which DFT may not use (10 atoms): 14 s on 4 vCPUs (AMD EPYC).", "r²SCAN single point, 3 runs (10 atoms): from 7 s (4×4×4 k-mesh) to 18 s (4×4×4 k-mesh, spin-polarised) on 4 vCPUs (Intel Xeon), summing to 33 s.", "r²SCAN relaxation (10 atoms, 4×4×4 k-mesh, 5 steps): 23 s on 4 vCPUs (Intel Xeon).", "r²SCAN single point with band energies, 2 runs (10 atoms, 4×4×4 k-mesh): 7 s (bands at 14 k-points) and 11 s (bands at 33 k-points) on 4 vCPUs (Intel Xeon).", "r²SCAN+SOC single point with band energies (10 atoms, 4×4×4 k-mesh, bands at 7 k-points): 52 s on 4 vCPUs (Intel Xeon).", "Together these used 9.3 vCPU-minutes."]}}